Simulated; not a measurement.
{"formula": "KBrO4", "space_group": "Pnma", "property": "band gap", "method": {"name": "HSE06, without phonons or spin–orbit coupling, but for the values that name the coupling", "program": "dft"}, "notes": ["HSE06's band edges were sought on its k-mesh, at points where the ground state's bands lie at or near their edges, and where its own levels pointed to a narrower gap. So a place that symmetry doesn't fix is usually taken from those bands, and is only rough.", "Coordinates of k are in the reciprocal axes of the conventional cell."], "values": {"band_gap_eV": 5.64, "gap_type": "indirect", "valence_top_at": "near k = (0, 0, 0.29)", "conduction_bottom_at": "Γ", "least_direct_gap_eV": 5.67, "least_direct_gap_at": "Γ", "band_gap_with_spin_orbit_eV": 5.64}, "structure": {"cell": {"a": 8.926, "b": 5.881, "c": 7.492}, "sites": [["K", "4c", 0.1779, 0.25, 0.1615], ["Br", "4c", 0.0719, 0.25, 0.6845], ["O", "4c", 0.2125, 0.25, 0.5474], ["O", "4c", 0.4149, 0.25, 0.9235], ["O", "8d", 0.0815, 0.0259, 0.8111]], "relaxed_in": "r²SCAN", "starting_structure": "a measured one from the Crystallography Open Database"}, "ground_state": {"method": "r²SCAN", "program": "dft", "energy_above_hull_meV_per_atom": 260, "band_gap_eV": 4.23, "magnetic_order": "none"}, "notes_on_the_results": {"notes": ["At their nearest, the two edges' k-points lie 0.24 Å⁻¹ apart.", "Spin–orbit coupling doesn't change the gap in r²SCAN on this structure, and so is taken not to change HSE06's."], "on_the_method": {"known_error": "In our tests on crystals other than halides to which it gave 4 to 6 eV, HSE06 missed 14 measured band gaps by 0.4 eV on average, nearly always too narrow, and 28 edges of absorption by as much, either way."}}, "run_times": {"this_property": ["HSE06 single point with band energies (24 atoms, 16 k-points, bands at 2 k-points): 29 s on 16 vCPUs (AMD EPYC).", "r²SCAN+SOC single point with band energies (24 atoms, 24 k-points, with a search for the band edges over many further k-points): 18 s on 16 vCPUs (AMD EPYC).", "Together these used 13 vCPU-minutes.", "Of these, the runs added for a study of the band edges with spin–orbit coupling (methods run: r²SCAN+SOC) used 4.8 vCPU-minutes.", "A calculation may also rest on runs that weren't added for it."]}}